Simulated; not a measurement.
{"formula": "KNiF3", "space_group": "Pm-3m", "property": "the elastic constants, and the bulk, shear and Young's moduli", "method": {"name": "small strains, starting from the crystal as relaxed in PBEsol", "program": "our DFT code", "run_in": "PBEsol", "as_run": ["Our DFT code strained the relaxed crystal, in PBEsol."], "in_general": "The cell is strained slightly along each independent direction, its atoms are relaxed, and the elastic constants are read from the stresses, in the ground state's own method and magnetic order. The moduli are Hill's means for a dense polycrystal at 0 K. They say how a perfect crystal gives at first, and nothing of when it yields or breaks. Our DFT code, VASP or ABINIT gives the forces and stresses, and our own scripts fit the constants to them. Outside our DFT code they also relax the atoms, and they correct VASP's stress for its cutoff."}, "notes": ["Our DFT code strained the relaxed crystal, in PBEsol."], "structure": {"cell": {"a": 3.977}, "sites": [["K", "1a", 0, 0, 0], ["Ni", "1b", 0.5, 0.5, 0.5], ["F", "3c", 0, 0.5, 0.5]], "relaxed_in": "PBEsol", "starting_structure": "a measured one from the Crystallography Open Database"}, "values": {"bulk_modulus_in_GPa": 87, "shear_modulus_in_GPa": 43, "Young's_modulus_in_GPa": 111}, "notes_on_the_results": {"notes": ["Elastic constants in GPa (atoms relaxed under strains of about 1%): C₁₁ = 165, C₁₂ = 48.0, C₄₄ = 35.0.", "A polycrystal, by Hill's mean: bulk modulus 87.1 GPa, shear modulus 43.1 GPa, Young's modulus 111 GPa, Poisson's ratio 0.29."]}, "run_times": {"this_calculation": ["Our DFT code, PBEsol relaxation in a fixed cell for the elastic constants, 3 runs (10 atoms, 5×5×5 k-mesh, spin-polarised, 1 step): 4 to 5 s each on 4 vCPUs (AMD EPYC), summing to 14 s."]}}